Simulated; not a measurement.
{"formula": "CaCu3Ti4O12", "space_group": "Im-3", "property": "pair of antisites", "of": {"defect": "Cu and Ti on each other's sites", "charge": 0}, "method": {"name": "r²SCAN supercell, relaxed in a fixed cell", "program": "dft", "known_error": "It wasn't checked against measurement; in our tests larger cells changed it by up to 0.52 eV, and may change it by more where the two atoms aren't neighbours or leave their sites."}, "notes": ["Two nearby atoms of unlike elements, from among Ca, Cu and Ti, were exchanged in an antiferromagnetic supercell of 80 atoms that repeats every 10.4 Å, and all atoms were relaxed in the fixed cell.", "Only the neutral defect was calculated, though in a crystal with a gap a charged one may cost less.", "The remaining notes are on the crystal's structure and ground state.", "r²SCAN can choose the wrong magnetic order, or give one to a crystal that really has none."], "caution": "The crystal's structure or ground state is in some doubt; see the notes after the results.", "structure": {"cell": {"a": 7.387}, "sites": [["Ca", "2a", 0, 0, 0], ["Cu", "6b", 0, 0.5, 0.5], ["Ti", "8c", 0.25, 0.25, 0.25], ["O", "24g", 0, 0.1777, 0.3032]], "relaxed_in": "r²SCAN", "starting_structure": "a measured one from the Crystallography Open Database"}, "values": {"energy_to_exchange_two_nearby_atoms_eV": 1.24}, "ground_state": {"method": "r²SCAN", "program": "dft", "energy_above_hull_meV_per_atom": 11, "magnetic_order": "antiferromagnetic"}, "notes_on_the_results": {"notes": ["The cheapest pair is Cu–Ti (3.20 Å), whose exchange takes 1.24 eV.", "The mean distance to the atoms that were nearest to each site goes from 1.96 to 1.97 Å with Ti on Cu's site (4 O) and from 1.96 to 2.05 Å with Cu on Ti's site (6 O, which end at 1.96 to 2.16 Å). The distances that shorten by 0.4 Å or more, to under 3.6 Å, are 1 O–Ti from 2.79 to 1.99 Å, 1 O–Ti from 2.79 to 2.11 Å and 1 Cu–Ti from 3.69 to 3.09 Å.", "The exchanged atoms' moments: Cu +0.7 μB, against +0.6 on its own site. Each is counted in a sphere whose size follows the atom's shortest bond, so part of a change can come from that. The crystal's gap in r²SCAN is 1.23 eV, and the swap leaves 1.0 electrons in it, about 0.6 eV above the valence band. Further filled levels lie up to about 0.1 eV above the valence band.", "A learned potential (PET-OMat) gave DFT its first guesses, and found no other low minimum by pushing the atoms around this pair, leaving aside any in which it goes back. Also relaxed: Ca–Cu (3.69 Å), 1.26 eV higher. A further pair was relaxed only with that potential, which puts Ca–Ti (3.20 Å) higher, though it can misrank them.", "The remaining notes are on the crystal's structure and ground state.", "Without a U, the gap in r²SCAN of a compound with moments on an open d shell can be several times too narrow."]}, "run_times": {"this_property": ["The learned potential PET-OMat, relaxations of a supercell with an antisite pair (80 atoms, 3 defect positions): 41 s on 16 vCPUs (AMD EPYC).", "r²SCAN relaxation in a fixed cell, 3 runs (80 atoms, 2×2×2 k-mesh, spin-polarised, 6 steps): 35 to 83 s each on 16 vCPUs, summing to 3.3 min.", "r²SCAN single point, 5 runs (80 atoms, spin-polarised): from 22 s (2×2×2 k-mesh) to 3.4 min (3×3×3 k-mesh) on 16 vCPUs, summing to 5.7 min.", "r²SCAN single point, 2 runs (40 atoms, spin-polarised): 17 s (16 k-points) and 35 s (54 k-points) on 4 vCPUs.", "Together these used 2.6 vCPU-hours.", "Its runs, timed or not, include those on the perfect crystal."]}}